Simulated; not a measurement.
{"formula": "Na2NpPuS4", "space_group": "P2/m", "property": "Mössbauer parameters", "of": {"nucleus": "237Np"}, "method": {"name": "r²SCAN", "program": "dft", "known_error": "In our tests its isomer shifts missed 6 measured ones by 6 mm/s on average, of a range of 92."}, "notes": ["The parameters are for atoms at rest. They are calculated with harder PAW data than usual. Velocities are for the γ ray of 59.54 keV. The coupling is eQVzz, for the ground level's tabulated quadrupole moment Q of +3886 mb (Stone, IAEA, INDC(NDS)-0833, 2021).", "The isomer shift is against NpAl₂, from the density at the nucleus by a straight line that is fitted to the measured shifts of 6 sites. So few sites, of which only one is in a metal, make the known error itself unsure. The one of Np(VI) was missed by 16 mm/s when it was left out of the fit. We haven't compared this nucleus's calculated couplings with measured ones.", "Spin–orbit coupling is left out, which can move the gradients at and beside Np and Pu. In our tests it moved some heavy elements' by next to nothing, and Bi's in Bi₂Se₃ by over half.", "The gradients are those of the magnetic state, whose order, uneven filling of the orbitals or slight distortion can give a site a gradient or an asymmetry that the structure's symmetry forbids.", "The remaining notes are on the crystal's structure and ground state.", "A partly filled 5f shell has several states in r²SCAN, and a calculation can end in one that is up to 0.1 eV per atom above the lowest, with another gap and another ranking of the magnetic orders.", "The ground state's moments on neptunium and plutonium are the spins alone, without the orbital moments that spin–orbit coupling brings. The real moments on neptunium and plutonium, and their order, may be quite different, or they may vanish.", "r²SCAN puts the filled 5f levels of neptunium and plutonium too high and the empty ones too low, so the real gap may be much wider than r²SCAN's.", "The ground state's two gaps alone don't show whether spin–orbit coupling has inverted the bands.", "With spin–orbit coupling a gap in r²SCAN is usually too narrow, unless the bands are inverted, so it needn't be nearer the real one than the gap without.", "r²SCAN can choose the wrong magnetic order, or give one to a crystal that really has none."], "caution": "The crystal's structure or ground state is in some doubt; see the notes after the results.", "structure": {"cell": {"a": 7.068, "b": 4.11, "c": 7.007, "beta": 109.7}, "sites": [["Na", "1a", 0, 0, 0], ["Na", "1e", 0.5, 0.5, 0], ["Np", "1f", 0, 0.5, 0.5], ["Pu", "1g", 0.5, 0, 0.5], ["S", "2m", 0.2445, 0, 0.7322], ["S", "2n", 0.2564, 0.5, 0.2683]], "relaxed_in": "r²SCAN", "starting_structure": "a calculated one from the Alexandria database"}, "values": {"sites": {"Np": {"isomer_shift_mm_per_s": 21, "quadrupole_coupling_mm_per_s": null}}}, "ground_state": {"method": "r²SCAN", "program": "dft", "energy_above_hull_meV_per_atom": 0, "magnetic_order": "ferromagnetic", "kind_of_order_is_decided_in_this_method": false}, "notes_on_the_results": {"notes": ["At Np the calculation gives a quadrupole coupling eQVzz of +23.15 mm/s, from Vzz = +11.8 at 63° to its shortest bond (to S) and η = 0.01, with Vzz in 10²¹ V/m².", "No quadrupole coupling is given as a value, since the f shell may be partly filled, and this calculation can't be relied on for which of its orbitals are filled.", "No hyperfine field is given, since at Np it usually comes mostly from the 5f electrons' orbital moment, which needs spin–orbit coupling.", "The remaining notes are on the crystal's structure and ground state.", "The magnetic order is undecided, since the lowest states are too close to rank with confidence."]}, "run_times": {"this_property": ["r²SCAN single point with electric field gradients (8 atoms, 288 k-points, spin-polarised, 800 eV cutoff): 10 min on 16 vCPUs (Intel Xeon)."]}}